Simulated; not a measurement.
{"formula": "TiCo3Zn2", "space_group": "Cmmm", "property": "Bader charges", "method": {"name": "r²SCAN, with Bader's analysis of the density", "program": "our DFT code", "known_error": "In our tests on over 100 crystals, our DFT code's and VASP's mean charges of an element differed by 0.01 e in the median, and by about 0.3 e at most, in perchlorates, where our DFT code's match a calculation with all the electrons."}, "notes": ["Sites are numbered by element in the order of the structure's list, and are given only where an element's atoms differ by 0.05 e or more.", "A Bader charge is not an oxidation state: in a salt it's usually smaller, and in an alloy it also counts how the atoms share the space.", "Our own script averages the atoms' charges, and gives any maximum of the density on a bond between two like atoms of a non-metal or metalloid to those atoms.", "Electrons between the atoms, as in an electride, count as an atom's unless the density has a maximum there.", "The remaining notes are on the crystal's structure and ground state.", "r²SCAN puts the magnetic metals Cr, Fe and Co too low in energy beside many of their compounds, so one that has been made can seem unstable, most of all where that element is among its competing phases.", "r²SCAN can give a metal moments that are too large, or that the real one lacks, and can choose the wrong order."], "caution": "The crystal's structure or ground state is in some doubt; see the notes after the results.", "structure": {"cell": {"a": 4.131, "b": 12.398, "c": 5.697}, "sites": [["Ti", "4i", 0, 0.1617, 0], ["Co", "4k", 0, 0, 0.2582], ["Co", "8n", 0, 0.3324, 0.2487], ["Zn", "2b", 0.5, 0, 0], ["Zn", "2c", 0.5, 0, 0.5], ["Zn", "4j", 0, 0.1693, 0.5]], "relaxed_in": "r²SCAN", "starting_structure": "a calculated one from the Alexandria database"}, "values": {"mean_charges_e": {"Ti": 1.36, "Co": -0.48, "Zn": 0.04}, "charges_of_unlike_sites_e": {"Co1": -0.39, "Co2": -0.52, "Zn1": 0.01, "Zn2": 0.09, "Zn3": 0.02}, "mean_basin_volumes_Å3": {"Ti": 9.2, "Co": 13.3, "Zn": 11.9}}, "ground_state": {"method": "r²SCAN", "program": "our DFT code", "energy_above_hull_meV_per_atom": 53, "magnetic_order": "antiferromagnetic"}, "notes_on_the_results": {"notes": ["The remaining notes are on the crystal's structure and ground state.", "In its magnetic order, a distortion strains the crystal by up to 2.1% and shifts atoms by up to 0.01 Å, which is averaged out in the structure that is given."]}, "run_times": {"this_property": ["Our DFT code, r²SCAN single point with Bader charges (24 atoms, 288 k-points, spin-polarised): 96 s on 16 vCPUs (AMD EPYC)."]}}